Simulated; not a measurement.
{"formula": "Li2(BH4)(NH2)", "space_group": "R-3", "property": "spin–orbit splittings at the band edges", "method": {"name": "r²SCAN with spin–orbit coupling", "program": "dft", "known_error": "In our tests on 11 semiconductors with no atom heavier than tellurium, r²SCAN's split-off energies were typically 5% under the measured ones (in Carrier and Wei, arXiv:cond-mat/0403409), while its gaps are usually too narrow, and its spin splittings have had only one test against measurement (Sakano et al., arXiv:1205.3005)."}, "notes": ["The bands, and so the gap, were made self-consistent with spin–orbit coupling, with no atom moved.", "The crystal has an inversion, which with time reversal keeps every level twofold, so no band's spins are split.", "Coordinates of k are in the reciprocal axes of the conventional cell.", "The remaining notes are on the crystal's structure and ground state.", "The gap in r²SCAN is typically 20 to 30% too narrow, by our tests."], "structure": {"cell": {"a": 14.282, "c": 8.998}, "sites": [["Li", "18f", 0.0316, 0.1483, 0.0831], ["Li", "18f", 0.0455, 0.6045, 0.8872], ["B", "18f", 0.0094, 0.4198, 0.844], ["N", "18f", 0.0292, 0.1566, 0.8537], ["H", "18f", 0.0082, 0.7249, 0.8898], ["H", "18f", 0.0096, 0.5253, 0.2412], ["H", "18f", 0.0141, 0.7568, 0.4412], ["H", "18f", 0.0366, 0.1309, 0.7508], ["H", "18f", 0.0679, 0.4745, 0.946], ["H", "18f", 0.0892, 0.2357, 0.8526]], "relaxed_in": "r²SCAN", "starting_structure": "a calculated one from the Materials Project"}, "values": {"r²SCAN_gap_without_the_coupling_eV": 4.8, "r²SCAN_gap_with_the_coupling_eV": 4.8, "valence_top_at": "near k = (0.58, −0.5, 0.58)", "conduction_bottom_at": "Γ", "valence_spin_splitting_meV": 0, "valence_spin_splitting_coefficient_α_eV_Å": 0, "conduction_spin_splitting_meV": 0, "conduction_spin_splitting_coefficient_α_eV_Å": 0}, "ground_state": {"method": "r²SCAN", "program": "dft", "energy_above_hull_meV_per_atom": 17, "magnetic_order": "none"}, "notes_on_the_results": {"notes": ["Without the coupling, neither edge is a threefold level that lies clear of the other bands, so no split-off energy is given."]}, "run_times": {"this_property": ["r²SCAN+SOC single point with band energies (60 atoms, 3×3×3 k-mesh, with a search for the band edges over many further k-points): 12 s on 16 vCPUs (AMD EPYC)."]}}